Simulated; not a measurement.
{"material": "amorphous SiO₂/largely crystalline HfO₂ with an oxide layer of V, at 3.6×10¹⁴ cations/cm²", "family": "thinner and thicker dipole layers between amorphous silica and largely crystalline hafnia", "design": {"dopant": "V", "codopant": null, "share": 50, "cations": 4}, "added_cations_1e14_per_cm2": {"V": 3.63}, "method": "Learned potentials made this structure. NEP89 quenched the two films, and PET-MAD relaxed them, and then, with every mass set to 25 u, melted the middle of the stack at 5000 K, held it at 3200 K for 4.5 ps, cooled it to 1400 K in 9 ps and then to 100 K, and relaxed it. r²SCAN at 500 eV (PAW, Γ point, dipole correction) then relaxed it for up to 12 steps, towards 0.12 eV/Å. Atoms tagged 0 stayed where the potentials put them, and those tagged 2 moved as one body. The undoped stacks' and crystalline oxides' values were calculated beforehand in the DFT code, with the same PAW files. A threshold shift is the vacuum step of a blank, which is the same stack with a layer of HfO₂, less this stack's. The blank's layer has as many cations as this one. What HSE06 adds to the blank is taken from a blank with eight. No cell was tested for whether bonds still join the silica to the hafnia.", "check_against_measurements": "At this dose the method failed its check. With La, Al and Y, mean shifts from the blank were 0.165 V off, where predicting no shift gives 0.166, though the three came out in the measured order. From the stack with no layer, which wasn't the check's zero, they were 0.05 V off. The measured values were interpolated or scaled from other doses, and the other elements and quantities are unchecked at this one. No measured shift was compared for V.", "limits": "There is no silicon channel, gate metal or fixed charge, and the layer was put at the interface by hand. The potentials have no explicit long-range electrostatics. PET-MAD's energies favour large dipoles more than r²SCAN's do, so it probably exaggerates differences between layers. The slab's free faces can set its gap. The melt's height is fixed by an assumed volume for each oxide, which the added thickness mostly repeats.", "note": "This is one small glass. Its step scatters from glass to glass by 0.6 to 1.2 V, depending on the layer, so only the mean of many is a prediction. A state's shares are as the DFT code divides it among the atoms, and another division would give other shares.", "zero_of_the_shifts": "The blank only adds HfO₂ to HfO₂, which should shift nothing, yet its vacuum step lies 0.21 ± 0.05 V from that of the stack with no layer, for an unknown cause. So the zero of these shifts is unsure by about that much, and those from the blank were mostly more negative than the measured ones. This layer's mean shift is negative from the blank and positive from the stack with no layer, so the calculation doesn't show which way it moves a threshold.", "threshold_shift_of_all_cells_V": {"mean": -0.183, "standard_error": 0.064, "cells": 127, "mean_from_the_stack_with_no_layer": 0.032}, "r2SCAN": {"vacuum_step_hafnia_less_silica_eV": -1.575, "slab_gap_eV": 2.353, "highest_filled_state_shares": {"O": 0.95, "Si": 0.0, "Hf": 0.05, "V": 0.0}, "lowest_empty_state_shares": {"O": 0.28, "Si": 0.01, "Hf": 0.03, "V": 0.69}, "threshold_shift_V": 0.492, "largest_force_left_eV_per_angstrom": 0.117, "dopants": {"V": {"effective_coordination_number": 3.59, "oxygen_bond_angstrom": 1.708, "share_of_its_oxygens_on_Si": 0.24, "share_of_its_oxygens_on_Hf": 0.76}}, "Si_O_Si_bridges": 43, "oxygens_on_one_Si": 10, "O_O_bonds": 0}, "structure_from_the_learned_potentials": {"cell_angstrom": [10.5, 10.5, 29.0], "elements": "O O Si Si Si Si O Si O O O Si O O O O O O O O Si Si Si Si O O O O O O O Si O O O O O O Si O Si O O O Si Si Si Si O O Si Si Si O O O Si O O O O O O Si Si Si O O O O O O Hf O O O Hf O Hf O O Hf Hf O Hf O O O O Hf O Hf Hf O O O O O O O O O O O O O O O O Hf O O Hf Hf O Hf O O O O Hf Hf Hf O Hf Hf Hf Hf O O O O O O Hf O O O O Hf Hf O O Hf V O O V O O O V O V O O O O", "tags": "01000011111001110101001001000010001001101101101111101111101100010011000011211122222122212221112211222121211111121222211212121221121122211211212111111111111111", "positions_angstrom": [[1.488, 1.186, 7.289], [3.662, 1.234, 10.503], [5.208, 3.607, 6.633], [2.001, 6.512, 8.854], [0.108, 1.765, 7.984], [2.524, 10.424, 7.063], [9.826, 2.978, 11.685], [8.148, 10.427, 11.765], [5.239, 9.476, 10.102], [1.543, 0.852, 17.396], [7.055, 3.33, 13.271], [10.142, 4.735, 8.284], [2.964, 9.984, 8.582], [1.591, 7.522, 12.718], [2.61, 9.632, 11.544], [7.623, 0.123, 13.254], [0.076, 7.246, 5.49], [8.986, 4.636, 15.789], [6.92, 10.474, 6.502], [5.639, 5.607, 19.868], [5.449, 0.636, 6.836], [6.545, 5.991, 6.775], [4.246, 5.789, 11.822], [3.738, 6.014, 6.498], [5.057, 3.62, 8.25], [6.538, 3.949, 10.495], [7.717, 6.801, 6.019], [5.443, 2.107, 6.156], [2.614, 6.814, 5.666], [1.752, 9.341, 6.132], [2.172, 7.313, 10.218], [5.653, 4.68, 9.313], [9.348, 0.839, 7.474], [1.266, 7.563, 7.858], [7.698, 8.94, 11.205], [9.539, 5.99, 7.463], [3.376, 6.123, 8.083], [4.108, 7.411, 11.898], [9.574, 4.526, 11.25], [9.103, 8.836, 6.605], [5.765, 9.76, 18.672], [0.266, 1.669, 9.588], [10.342, 3.314, 7.503], [9.707, 0.335, 11.66], [6.83, 4.388, 12.061], [9.23, 7.217, 6.419], [2.885, 0.705, 11.846], [7.597, 0.367, 14.823], [4.444, 5.308, 10.264], [9.29, 4.53, 9.647], [0.064, 1.628, 11.203], [4.172, 0.146, 9.461], [2.645, 8.034, 11.594], [8.273, 5.142, 11.977], [0.34, 5.38, 11.771], [0.737, 5.74, 14.38], [1.394, 5.915, 12.872], [7.96, 9.428, 8.699], [1.5, 1.51, 11.947], [7.266, 0.705, 10.608], [6.523, 4.466, 6.207], [3.907, 4.44, 6.07], [3.986, 0.092, 6.316], [6.883, 9.706, 9.966], [1.427, 7.761, 6.241], [8.323, 10.082, 7.272], [3.552, 2.329, 15.373], [2.847, 5.221, 12.514], [5.176, 6.732, 6.308], [1.083, 5.178, 8.894], [6.45, 5.825, 8.426], [5.37, 0.556, 8.455], [7.7, 1.508, 19.291], [9.46, 7.406, 15.797], [7.513, 4.239, 21.688], [0.115, 5.861, 17.528], [0.432, 1.599, 19.241], [9.349, 5.709, 19.802], [7.514, 8.02, 23.067], [0.518, 6.773, 21.486], [4.013, 4.245, 21.698], [5.764, 5.356, 21.971], [4.011, 8.023, 23.073], [9.54, 0.77, 17.661], [5.764, 0.112, 21.98], [0.513, 4.244, 21.697], [9.263, 1.474, 23.46], [6.242, 1.283, 15.131], [2.262, 1.479, 23.467], [4.013, 2.775, 23.091], [5.763, 1.476, 23.457], [0.617, 7.006, 19.306], [7.401, 6.787, 19.414], [4.173, 2.866, 17.731], [2.263, 9.171, 23.504], [2.263, 3.924, 23.51], [3.024, 7.661, 17.338], [3.889, 0.903, 13.077], [9.26, 3.919, 23.509], [0.516, 9.498, 21.687], [4.006, 1.526, 21.504], [2.374, 8.207, 19.668], [2.262, 6.729, 23.451], [3.792, 10.229, 15.554], [7.512, 1.521, 21.502], [9.262, 2.884, 19.639], [1.004, 2.209, 15.265], [7.15, 10.293, 18.018], [5.892, 2.674, 19.51], [9.216, 4.256, 18.17], [7.798, 9.532, 15.64], [4.001, 6.774, 21.487], [9.059, 9.307, 17.193], [0.515, 8.021, 23.072], [5.765, 9.167, 23.499], [2.263, 0.117, 21.985], [7.513, 9.494, 21.681], [4.572, 5.725, 17.685], [5.69, 8.163, 19.003], [4.012, 9.498, 21.687], [3.881, 6.801, 19.344], [0.513, 2.774, 23.092], [3.984, 1.699, 19.379], [9.264, 6.724, 23.439], [2.257, 2.947, 16.934], [9.263, 5.355, 21.971], [2.263, 5.361, 21.976], [5.85, 4.08, 17.994], [2.219, 0.296, 19.798], [5.766, 3.921, 23.51], [8.626, 8.082, 18.687], [2.208, 2.725, 19.163], [5.761, 6.727, 23.438], [0.515, 1.526, 21.505], [7.513, 2.772, 23.088], [2.191, 5.708, 19.696], [9.29, 0.334, 19.963], [9.262, 9.164, 23.497], [0.24, 3.05, 17.565], [2.323, 9.535, 18.09], [9.265, 0.111, 21.98], [2.368, 4.867, 16.369], [7.512, 6.768, 21.483], [7.407, 3.269, 15.207], [3.47, 6.215, 16.375], [0.011, 10.101, 15.581], [4.098, 6.551, 14.966], [4.363, 1.016, 14.791], [8.728, 1.554, 15.212], [0.483, 8.674, 18.009], [7.66, 2.899, 17.594], [10.16, 5.944, 15.791], [5.914, 4.104, 15.988], [10.453, 1.176, 16.048], [7.488, 5.431, 18.001], [5.823, 0.252, 19.963], [5.596, 5.318, 12.568], [4.314, 10.349, 18.155]]}, "structure_after_r2SCAN": {"cell_angstrom": [10.5, 10.5, 29.0], "elements": "O O Si Si Si Si O Si O O O Si O O O O O O O O Si Si Si Si O O O O O O O Si O O O O O O Si O Si O O O Si Si Si Si O O Si Si Si O O O Si O O O O O O Si Si Si O O O O O O Hf O O O Hf O Hf O O Hf Hf O Hf O O O O Hf O Hf Hf O O O O O O O O O O O O O O O O Hf O O Hf Hf O Hf O O O O Hf Hf Hf O Hf Hf Hf Hf O O O O O O Hf O O O O Hf Hf O O Hf V O O V O O O V O V O O O O", "tags": "01000011111001110101001001000010001001101101101111101111101100010011000011211122222122212221112211222121211111121222211212121221121122211211212111111111111111", "positions_angstrom": [[1.488, 1.186, 7.289], [3.65, 1.201, 10.522], [5.208, 3.607, 6.633], [2.001, 6.512, 8.854], [0.108, 1.765, 7.984], [2.524, 10.424, 7.063], [9.78, 2.878, 11.671], [8.197, 10.277, 11.713], [5.222, 9.452, 10.087], [1.452, 0.405, 17.392], [7.035, 3.156, 13.201], [10.142, 4.735, 8.284], [2.964, 9.984, 8.582], [1.582, 7.404, 12.735], [2.614, 9.568, 11.613], [7.718, -0.135, 13.219], [0.076, 7.246, 5.49], [8.968, 4.285, 15.713], [6.92, 10.474, 6.502], [5.578, 5.166, 19.799], [5.449, 0.636, 6.836], [6.545, 5.991, 6.775], [4.258, 5.719, 11.841], [3.738, 6.014, 6.498], [5.057, 3.62, 8.25], [6.543, 3.913, 10.468], [7.717, 6.801, 6.019], [5.443, 2.107, 6.156], [2.614, 6.814, 5.666], [1.752, 9.341, 6.132], [2.186, 7.295, 10.229], [5.653, 4.68, 9.313], [9.348, 0.839, 7.474], [1.266, 7.563, 7.858], [7.698, 8.827, 11.122], [9.539, 5.99, 7.463], [3.376, 6.123, 8.083], [4.102, 7.338, 11.952], [9.561, 4.438, 11.246], [9.103, 8.836, 6.605], [5.668, 9.342, 18.577], [0.282, 1.652, 9.579], [10.342, 3.314, 7.503], [9.743, 0.216, 11.583], [6.827, 4.286, 12.05], [9.23, 7.217, 6.419], [2.868, 0.654, 11.853], [7.66, 0.058, 14.785], [4.456, 5.296, 10.27], [9.289, 4.501, 9.646], [0.058, 1.554, 11.18], [4.172, 0.146, 9.461], [2.643, 7.965, 11.634], [8.272, 5.039, 12.011], [0.344, 5.267, 11.758], [0.761, 5.525, 14.364], [1.399, 5.792, 12.855], [7.96, 9.428, 8.699], [1.481, 1.451, 11.945], [7.274, 0.623, 10.642], [6.523, 4.466, 6.207], [3.907, 4.44, 6.07], [3.986, 0.092, 6.316], [6.866, 9.66, 9.946], [1.427, 7.761, 6.241], [8.323, 10.082, 7.272], [3.521, 1.487, 15.691], [2.854, 5.119, 12.486], [5.176, 6.732, 6.308], [1.083, 5.178, 8.894], [6.45, 5.825, 8.426], [5.37, 0.556, 8.455], [7.657, 1.092, 19.203], [9.392, 7.035, 15.796], [7.451, 3.795, 21.627], [0.099, 5.449, 17.466], [0.359, 1.168, 19.197], [9.303, 5.293, 19.736], [7.452, 7.576, 23.006], [0.456, 6.33, 21.424], [3.951, 3.801, 21.636], [5.702, 4.912, 21.91], [3.949, 7.579, 23.012], [9.452, 0.389, 17.613], [5.702, -0.332, 21.919], [0.451, 3.8, 21.636], [9.201, 1.03, 23.399], [6.302, 0.982, 15.053], [2.2, 1.035, 23.406], [3.951, 2.331, 23.03], [5.701, 1.032, 23.396], [0.586, 6.552, 19.27], [7.333, 6.373, 19.348], [4.093, 2.582, 17.795], [2.201, 8.727, 23.443], [2.201, 3.48, 23.449], [2.894, 7.223, 17.293], [3.874, 0.911, 13.072], [9.198, 3.476, 23.448], [0.454, 9.054, 21.626], [3.944, 1.082, 21.443], [2.331, 7.762, 19.654], [2.2, 6.285, 23.39], [4.224, 9.54, 15.065], [7.45, 1.078, 21.441], [9.207, 2.468, 19.576], [1.036, 1.779, 15.229], [7.059, 9.892, 17.952], [5.875, 2.223, 19.436], [9.177, 3.844, 18.1], [7.801, 9.208, 15.581], [3.939, 6.33, 21.426], [9.002, 8.929, 17.159], [0.453, 7.577, 23.011], [5.703, 8.723, 23.438], [2.201, -0.327, 21.924], [7.451, 9.05, 21.62], [4.558, 5.358, 17.596], [5.597, 7.746, 18.934], [3.95, 9.054, 21.626], [3.834, 6.364, 19.283], [0.451, 2.33, 23.031], [3.946, 1.279, 19.334], [9.202, 6.28, 23.378], [2.216, 2.531, 16.927], [9.201, 4.911, 21.91], [2.201, 4.917, 21.915], [5.819, 3.677, 17.932], [2.173, -0.148, 19.762], [5.704, 3.477, 23.449], [8.487, 7.687, 18.603], [2.129, 2.273, 19.139], [5.699, 6.283, 23.377], [0.453, 1.082, 21.444], [7.451, 2.328, 23.027], [2.145, 5.26, 19.626], [9.223, -0.111, 19.9], [9.2, 8.721, 23.436], [0.191, 2.628, 17.492], [2.231, 9.096, 18.105], [9.203, -0.333, 21.919], [2.378, 4.412, 16.263], [7.45, 6.324, 21.422], [7.384, 2.942, 15.123], [3.416, 5.813, 16.314], [-0.027, 9.707, 15.557], [4.037, 6.206, 14.919], [4.477, 0.562, 14.706], [8.763, 1.248, 15.187], [0.395, 8.25, 18.026], [7.626, 2.516, 17.53], [10.131, 5.598, 15.744], [5.862, 3.692, 15.93], [10.46, 0.784, 16.03], [7.454, 5.031, 17.938], [5.692, -0.197, 19.892], [5.603, 5.216, 12.578], [4.23, 9.93, 18.014]]}, "run_times": ["melt and quench of 2 cells with the learned potential PET-MAD, 64 runs (158 atoms): 4,164 to 5,514 s each on 4 vCPUs (AMD EPYC).", "r²SCAN relaxation, 128 runs (158 atoms): 107 to 878 s each on 16 vCPUs (AMD EPYC, Intel Xeon).", "HSE06 single point, 4 runs (158 atoms): 490 to 1,251 s each on 16 vCPUs (AMD EPYC, Intel Xeon)."]}